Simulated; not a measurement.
{"formula": "LaAu8Ga4", "space_group": "I4/mmm", "property": "Bader charges", "method": {"name": "r²SCAN, with Bader's analysis of the density", "program": "our DFT code", "known_error": "In our tests on over 100 crystals, our DFT code's and VASP's mean charges of an element differed by 0.01 e in the median, and by about 0.3 e at most, in perchlorates, where our DFT code's match a calculation with all the electrons."}, "notes": ["Sites are numbered by element in the order of the structure's list, and are given only where an element's atoms differ by 0.05 e or more.", "A Bader charge is not an oxidation state: in a salt it's usually smaller, and in an alloy it also counts how the atoms share the space.", "Our own script averages the atoms' charges, and gives any maximum of the density on a bond between two like atoms of a non-metal or metalloid to those atoms.", "Electrons between the atoms, as in an electride, count as an atom's unless the density has a maximum there.", "The values leave out spin–orbit coupling."], "values": {"mean_charges_e": {"La": 1.71, "Au": -0.48, "Ga": 0.54}, "charges_of_unlike_sites_e": {"Au1": -0.45, "Au2": -0.52}, "mean_basin_volumes_Å3": {"La": 20.4, "Au": 20.5, "Ga": 13.0}}, "structure": {"cell": {"a": 9.346, "c": 5.419}, "sites": [["La", "2a", 0, 0, 0], ["Au", "8i", 0.3389, 0, 0], ["Au", "8j", 0.2831, 0.5, 0], ["Ga", "8f", 0.25, 0.25, 0.25]], "relaxed_in": "r²SCAN", "starting_structure": "a calculated one from the Alexandria database"}, "ground_state": {"method": "r²SCAN", "program": "our DFT code", "energy_above_hull_meV_per_atom": 60, "magnetic_order": "none"}, "run_times": {"this_property": ["Our DFT code, r²SCAN single point with Bader charges (13 atoms, 360 k-points): 46 s on 4 vCPUs (Intel Xeon)."]}}